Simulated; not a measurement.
{"formula": "NaGaOSe", "space_group": "Pmc2_1", "property": "electric field gradients and quadrupole couplings", "method": {"name": "r²SCAN", "program": "dft", "known_error": "In our tests on 74 crystals, 83 quadrupole couplings of various elements lay typically 10% from the measured ones, and within 25% four times in five, though small ones can be far off."}, "notes": ["The gradients are for atoms at rest. Vzz is the tensor's principal value of largest size. A coupling is the size of eQVzz/h, for the isotope's tabulated quadrupole moment Q (Stone, IAEA, INDC(NDS)-0833, 2021).", "The remaining notes are on the crystal's structure and ground state.", "The gap in r²SCAN is typically 20 to 30% too narrow, by our tests."], "values": {"sites": {"Na": {"Vzz_1e21_V_per_m2": 0.57, "asymmetry": 0.76, "isotope": "23Na", "quadrupole_coupling_size_MHz": 1.44, "highest_NQR_line_MHz": 0.788}, "Ga": {"Vzz_1e21_V_per_m2": -5.88, "asymmetry": 0.29, "Vzz_axis": "at 25° to its shortest bond (to O)", "isotope": "69Ga", "quadrupole_coupling_size_MHz": 24.3, "highest_NQR_line_MHz": 12.3}, "O": {"Vzz_1e21_V_per_m2": 8.63, "asymmetry": 0.66, "isotope": "17O", "quadrupole_coupling_size_MHz": 5.34, "highest_NQR_line_MHz": 1.5}, "Se": {"Vzz_1e21_V_per_m2": -22.3, "asymmetry": 0.62}}}, "structure": {"cell": {"a": 3.814, "b": 7.358, "c": 5.7}, "sites": [["Na", "2a", 0, 0.2226, 0], ["Ga", "2b", 0.5, 0.3855, 0.4085], ["O", "2b", 0.5, 0.4038, 0.082], ["Se", "2a", 0, 0.1982, 0.5059]], "relaxed_in": "r²SCAN", "starting_structure": "a calculated one from the Open Quantum Materials Database"}, "ground_state": {"method": "r²SCAN", "program": "dft", "energy_above_hull_meV_per_atom": 9, "magnetic_order": "none"}, "notes_on_the_results": {"notes": ["By Löwdin's projections, Ga's p orbital along the axis of Vzz holds 0.46 electrons, and the two across it 0.52 each on average. These counts move charge from anions to cations, so they compare only between sites with like neighbours, and to about 0.03 electron. In our tests an imbalance of under 0.2 electron followed the gradient poorly."]}, "run_times": {"this_property": ["r²SCAN single point with electric field gradients (8 atoms, 240 k-points): 17 s on 4 vCPUs (Intel Xeon).", "r²SCAN single point (8 atoms, 240 k-points): 27 s on 4 vCPUs (Intel Xeon).", "Together these used 2.9 vCPU-minutes."]}}